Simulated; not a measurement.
{"formula": "TlNiInF6", "space_group": "P312", "property": "magnetic ground state among collinear orders", "method": {"name": "r²SCAN+U (U = 2.4 eV on Ni)", "program": "dft", "known_error": "On oxides and halides with a U in our tests, it told rightly whether a magnet has a net moment or is an antiferromagnet in 158 of 184, missed measured ordered moments by 0.3 μB on average, and gave an order to 10 of 11 that really have none. Its competing phases and elements may have used any of our builds. Put on one zero, their energies agreed within 0.13 meV per atom in nine of ten, but about one magnetic run in fifty ended in another state."}, "notes": ["The moments are spins alone, and a site's is that within a sphere whose radius is about 0.4 of its atom's shortest bond.", "The values with spin–orbit coupling rest on a further run, with no atom moved and the spins started along c. All the others leave it out.", "In our tests on five chlorides and bromides, the gap in r²SCAN with a U was up to 1.5 eV too narrow. We have tested no fluoride, whose gap may be several eV too narrow."], "caution": "Some of these results are doubtful; see the notes after them.", "structure": {"cell": {"a": 5.483, "c": 5.988}, "sites": [["Tl", "1a", 0, 0, 0], ["Ni", "1d", "1/3", "2/3", 0.5], ["In", "1f", "2/3", "1/3", 0.5], ["F", "6l", 0.0097, 0.3803, 0.6863]], "relaxed_in": "r²SCAN+U (U = 2.4 eV on Ni)", "starting_structure": "a calculated one from the Alexandria database"}, "values": {"magnetic_order": "ferromagnetic", "kind_of_order_is_decided_in_this_method": false, "net_moment_μB_per_formula_unit": 2.0, "magnetisation_T": 0.15, "site_moments_μB": {"Ni": 1.75}, "with_spin_orbit": {"sizes_of_spin_moments_μB": {"Ni": 1.75}, "net_spin_moment_μB_per_formula_unit": 2.0}, "without_it_on_the_same_k_points": {"sizes_of_spin_moments_μB": {"Ni": 1.75}, "net_spin_moment_μB_per_formula_unit": 2.0}, "list_of_orders": [{"order": "spins opposed in 2/3 of the Ni–Ni pairs at 5.48 Å and all at 5.99 Å", "energy_meV_per_magnetic_atom": -0.2}, {"order": "spins opposed in 2/3 of the Ni–Ni pairs at 5.48 Å and none at 5.99 Å", "energy_meV_per_magnetic_atom": -0.1}, {"order": "spins opposed in none of the Ni–Ni pairs at 5.48 Å and all at 5.99 Å", "energy_meV_per_magnetic_atom": -0.1}, {"order": "parallel spins", "energy_meV_per_magnetic_atom": 0}]}, "ground_state": {"method": "r²SCAN+U", "program": "dft", "energy_above_hull_meV_per_atom": 33}, "notes_on_the_results": {"notes": ["By their coarse meshes of k-points, the list's energies can be several meV off.", "The lowest orders that were compared lie within 1 meV per magnetic atom of each other, so in this method the crystal would order only below about 10 K, if at all, unless other pairs of spins couple more strongly.", "The magnetic order is undecided, since the lowest states are too close to rank with confidence. One of them has opposed spins and no net moment, and the values are for another.", "No state is clearly lower than this one, of those found from five collinear starts. The list's distances and energies, per Ni, are from rougher runs with fewer k-points, on the structure relaxed from parallel spins. With the full k-points, and relaxed only where that promised a gain, the best other state lies 0.2 meV per Ni lower. That is so slight that parallel spins are shown by convention. The gap depends on the order: in r²SCAN+U and on the same k-points, another state, with opposed spins and no net moment, has a gap that is 0.13 eV wider. The list leaves out the state without moments, which lies at +3096."]}}